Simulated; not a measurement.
{"material": "amorphous SiO₂/largely crystalline HfO₂ with an oxide layer of 75% Cs and 25% Mg", "family": "dipole layers between amorphous silica and largely crystalline hafnia", "design": {"dopant": "Cs", "codopant": "Mg", "share": 25}, "added_cations_1e14_per_cm2": {"Cs": 5.44, "Mg": 1.81}, "method": "Learned potentials made this structure. NEP89 quenched the two films, and PET-MAD relaxed them, and then, with every mass set to 25 u, melted the middle of the stack at 5000 K, held it at 3200 K for 4.5 ps, cooled it to 1400 K in 9 ps and then to 100 K, and relaxed it. r²SCAN at 500 eV (PAW, Γ point, dipole correction) then relaxed it for up to 12 steps, towards 0.12 eV/Å. Atoms tagged 0 stayed where the potentials put them, and those tagged 2 moved as one body. The undoped stacks' and crystalline oxides' values were calculated beforehand in the DFT code, with the same PAW files. A threshold shift is the vacuum step of a blank, which is the same stack with a layer of HfO₂, less this stack's.", "check_against_measurements": "This method missed its check: for six elements, differences between mean shifts were 0.32 V off, where 0.25 was allowed and predicting no change gives 0.44. That supports a large change's direction, and not its size. The other quantities are unchecked. No measured shift was compared for Cs.", "limits": "There is no silicon channel, gate metal or fixed charge, and the layer was put at the interface by hand. The potentials have no explicit long-range electrostatics. PET-MAD's energies favour large dipoles more than r²SCAN's do, so it probably exaggerates differences between layers. The slab's free faces can set its gap. The melt's height is fixed by an assumed volume for each oxide, which the added thickness mostly repeats.", "note": "This is one small glass. Its step scatters from glass to glass by 0.6 to 1.2 V, depending on the layer, so only the mean of many is a prediction. A state's shares are as the DFT code divides it among the atoms, and another division would give other shares.", "zero_of_the_shifts": "The blank only adds HfO₂ to HfO₂, which should shift nothing, yet its vacuum step lies 0.26 ± 0.05 V from that of the stack with no layer, for an unknown cause. So the zero of these shifts is unsure by about that much, and those from the blank were mostly more negative than the measured ones.", "threshold_shift_of_all_cells_V": {"mean": -1.752, "standard_error": 0.116, "cells": 122, "mean_from_the_stack_with_no_layer": -1.481}, "r2SCAN": {"vacuum_step_hafnia_less_silica_eV": -1.041, "slab_gap_eV": 3.79, "highest_filled_state_shares": {"O": 0.92, "Si": 0.0, "Hf": 0.03, "Cs": 0.03, "Mg": 0.02}, "lowest_empty_state_shares": {"O": 0.39, "Si": 0.0, "Hf": 0.61, "Cs": 0.0, "Mg": 0.0}, "threshold_shift_V": 0.293, "largest_force_left_eV_per_angstrom": 0.268, "dopants": {"Cs": {"effective_coordination_number": 5.45, "oxygen_bond_angstrom": 3.081, "share_of_its_oxygens_on_Si": 0.58, "share_of_its_oxygens_on_Hf": 0.42}, "Mg": {"effective_coordination_number": 3.45, "oxygen_bond_angstrom": 1.945, "share_of_its_oxygens_on_Si": 0.33, "share_of_its_oxygens_on_Hf": 0.67}}, "Si_O_Si_bridges": 46, "oxygens_on_one_Si": 4, "O_O_bonds": 0}, "structure_from_the_learned_potentials": {"cell_angstrom": [10.5, 10.5, 30.0], "elements": "O Si Si O Si Si O O O O O O O O Si Si O Si O O Si O Si O O O O O O O O O Si Si Si Si O Si O O O O O O O O O Si Si Si O O Si O Si Si Si O O Si O Si O O O O O O O O Si O O O O Hf O Hf Hf O O Hf O O Hf O O O O O O O O O Hf O O O O Hf Hf O Hf Hf Hf O O Hf O Hf O O Hf Hf Hf O Hf O Hf Hf O Hf O O O O O O O O O O O O Hf O O Hf O O Hf Hf O O Cs O Cs Mg Cs Cs O Mg O O Cs Cs O", "tags": "0011110101001001111010101000011110000011100111111000010001011110000010012121122121112112222211121212122112222122222112121111111221211112222112121111111111111", "positions_angstrom": [[3.792, 8.636, 7.846], [7.759, 6.128, 6.113], [10.008, 1.122, 9.613], [5.39, 2.195, 12.271], [10.436, 8.771, 9.074], [0.857, 9.984, 11.437], [2.529, 9.743, 5.917], [3.963, 5.238, 10.017], [0.84, 8.974, 7.72], [9.661, 7.381, 9.064], [9.82, 1.981, 8.248], [0.315, 0.647, 6.228], [0.811, 8.68, 10.465], [5.934, 2.507, 5.822], [5.158, 8.145, 8.587], [6.92, 2.411, 11.764], [7.705, 3.746, 12.205], [3.192, 1.1, 9.296], [3.801, 4.156, 12.273], [5.305, 6.587, 8.205], [3.24, 10.5, 13.306], [7.894, 6.068, 7.724], [4.52, 5.518, 11.556], [7.062, 10.428, 5.776], [6.156, 5.53, 11.342], [6.581, 5.103, 5.664], [7.075, 1.338, 7.974], [5.059, 8.904, 5.539], [7.426, 7.683, 5.704], [6.038, 0.122, 10.312], [1.961, 9.798, 12.573], [6.691, 2.532, 10.152], [7.781, 5.263, 11.54], [0.003, 4.905, 6.252], [1.467, 10.311, 7.001], [2.9, 5.617, 6.046], [6.392, 8.9, 7.844], [5.436, 4.038, 6.13], [3.047, 1.634, 12.992], [5.093, 8.3, 10.198], [9.361, 1.912, 10.873], [0.161, 3.307, 6.098], [8.515, 2.015, 5.926], [8.513, 6.249, 12.51], [3.332, 10.261, 14.844], [0.972, 0.758, 10.36], [3.234, 2.313, 10.425], [9.364, 1.268, 12.433], [6.096, 1.35, 9.226], [7.073, 1.446, 6.356], [10.377, 5.223, 7.85], [4.625, 1.343, 8.554], [3.629, 8.592, 6.21], [8.636, 5.159, 10.066], [6.535, 8.962, 6.205], [9.963, 1.967, 6.628], [4.356, 5.309, 8.469], [4.56, 9.913, 12.442], [9.2, 5.596, 5.53], [3.843, 2.586, 11.929], [3.381, 10.235, 10.156], [4.766, 9.755, 10.843], [9.485, 10.104, 9.227], [1.372, 5.433, 5.578], [4.016, 4.548, 5.459], [2.956, 5.472, 7.671], [5.168, 4.098, 7.745], [2.117, 0.875, 8.075], [10.181, 1.923, 13.623], [3.246, 7.139, 5.638], [9.157, 5.873, 8.703], [7.722, 1.235, 12.605], [4.302, 7.437, 24.541], [2.659, 3.912, 18.636], [0.804, 10.252, 24.496], [6.022, 10.138, 20.44], [4.189, 9.027, 20.853], [0.804, 3.632, 23.006], [4.304, 8.883, 23.019], [9.635, 3.873, 18.701], [6.056, 5.047, 22.525], [2.709, 5.078, 20.28], [7.753, 6.303, 20.93], [4.013, 8.178, 17.046], [4.303, 3.631, 23.009], [8.009, 2.096, 16.959], [0.812, 3.59, 16.369], [6.056, 10.297, 22.535], [0.803, 4.997, 24.482], [7.801, 10.251, 24.496], [7.806, 4.998, 24.482], [2.554, 5.046, 22.526], [7.891, 3.73, 20.808], [9.822, 6.67, 19.339], [2.613, 10.475, 20.437], [7.801, 2.193, 24.537], [7.022, 5.953, 18.574], [7.801, 7.438, 24.54], [4.14, 1.281, 17.519], [6.053, 6.293, 24.112], [7.869, 7.54, 19.407], [4.302, 2.191, 24.54], [0.804, 8.885, 23.022], [0.903, 2.604, 18.087], [8.054, 2.52, 18.769], [2.554, 2.517, 22.724], [9.554, 7.77, 22.73], [7.804, 8.884, 23.02], [9.552, 10.297, 22.54], [6.191, 4.981, 20.212], [6.053, 7.77, 22.729], [2.553, 10.298, 22.537], [9.553, 6.292, 24.112], [9.552, 1.05, 24.121], [2.553, 6.293, 24.112], [2.181, 6.833, 19.39], [9.501, 4.997, 20.392], [0.804, 2.194, 24.536], [9.394, 10.41, 20.334], [6.053, 1.046, 24.118], [2.478, 9.403, 18.744], [0.702, 8.1, 18.682], [6.089, 8.68, 19.041], [2.148, 1.659, 19.589], [9.301, 9.101, 18.835], [6.045, 3.329, 18.9], [4.523, 0.987, 20.375], [9.552, 2.518, 22.726], [4.308, 10.249, 24.493], [0.752, 9.476, 20.787], [4.304, 4.997, 24.482], [4.555, 6.151, 19.87], [0.852, 4.272, 20.857], [9.925, 1.416, 19.188], [4.062, 7.911, 18.902], [9.554, 5.046, 22.524], [6.052, 2.518, 22.725], [7.802, 3.632, 23.007], [2.554, 7.772, 22.729], [4.29, 3.833, 20.871], [4.143, 2.455, 19.022], [2.553, 1.048, 24.119], [7.507, 0.881, 19.921], [0.804, 7.438, 24.54], [2.616, 6.474, 15.288], [3.974, 6.704, 12.41], [5.7, 2.258, 15.364], [2.978, 10.288, 16.817], [9.066, 5.242, 16.049], [9.165, 10.087, 16.06], [0.58, 7.895, 16.854], [0.844, 2.117, 15.172], [9.93, 10.231, 12.199], [7.815, 9.064, 20.963], [0.956, 5.717, 11.502], [6.389, 7.893, 13.602], [1.233, 1.046, 16.799]]}, "structure_after_r2SCAN": {"cell_angstrom": [10.5, 10.5, 30.0], "elements": "O Si Si O Si Si O O O O O O O O Si Si O Si O O Si O Si O O O O O O O O O Si Si Si Si O Si O O O O O O O O O Si Si Si O O Si O Si Si Si O O Si O Si O O O O O O O O Si O O O O Hf O Hf Hf O O Hf O O Hf O O O O O O O O O Hf O O O O Hf Hf O Hf Hf Hf O O Hf O Hf O O Hf Hf Hf O Hf O Hf Hf O Hf O O O O O O O O O O O O Hf O O Hf O O Hf Hf O O Cs O Cs Mg Cs Cs O Mg O O Cs Cs O", "tags": "0011110101001001111010101000011110000011100111111000010001011110000010012121122121112112222211121212122112222122222112121111111221211112222112121111111111111", "positions_angstrom": [[3.792, 8.636, 7.846], [7.759, 6.128, 6.113], [9.981, 1.097, 9.574], [5.378, 2.178, 12.291], [10.427, 8.768, 9.06], [0.83, 10.013, 11.412], [2.529, 9.743, 5.917], [3.939, 5.203, 10.002], [0.84, 8.974, 7.72], [9.662, 7.38, 9.048], [9.82, 1.981, 8.248], [0.315, 0.647, 6.228], [0.797, 8.702, 10.451], [5.934, 2.507, 5.822], [5.158, 8.145, 8.587], [6.893, 2.427, 11.756], [7.675, 3.766, 12.194], [3.196, 1.083, 9.297], [3.799, 4.144, 12.275], [5.305, 6.587, 8.205], [3.284, 10.436, 13.249], [7.894, 6.068, 7.724], [4.498, 5.514, 11.525], [7.062, 10.428, 5.776], [6.126, 5.519, 11.313], [6.581, 5.103, 5.664], [7.075, 1.338, 7.974], [5.059, 8.904, 5.539], [7.426, 7.683, 5.704], [6.064, 0.119, 10.272], [1.945, 9.843, 12.532], [6.632, 2.566, 10.15], [7.75, 5.294, 11.544], [0.003, 4.905, 6.252], [1.467, 10.311, 7.001], [2.9, 5.617, 6.046], [6.392, 8.9, 7.844], [5.436, 4.038, 6.13], [3.037, 1.617, 13.081], [5.123, 8.282, 10.188], [9.268, 1.9, 10.767], [0.161, 3.307, 6.098], [8.515, 2.015, 5.926], [8.47, 6.262, 12.537], [3.485, 9.963, 14.711], [0.939, 0.778, 10.339], [3.227, 2.25, 10.478], [9.347, 1.313, 12.321], [6.093, 1.366, 9.22], [7.073, 1.446, 6.356], [10.377, 5.223, 7.85], [4.625, 1.343, 8.554], [3.629, 8.592, 6.21], [8.627, 5.19, 10.076], [6.535, 8.962, 6.205], [9.963, 1.967, 6.628], [4.356, 5.309, 8.469], [4.585, 9.933, 12.366], [9.2, 5.596, 5.53], [3.832, 2.564, 11.973], [3.396, 10.195, 10.108], [4.798, 9.743, 10.791], [9.465, 10.088, 9.181], [1.372, 5.433, 5.578], [4.016, 4.548, 5.459], [2.956, 5.472, 7.671], [5.168, 4.098, 7.745], [2.117, 0.875, 8.075], [10.28, 2.05, 13.35], [3.246, 7.139, 5.638], [9.157, 5.873, 8.703], [7.725, 1.265, 12.576], [4.748, 7.345, 23.904], [3.072, 3.867, 18.08], [1.25, 10.159, 23.859], [6.459, 10.018, 19.806], [4.655, 8.936, 20.26], [1.25, 3.54, 22.369], [4.75, 8.791, 22.382], [10.002, 3.838, 18.083], [6.502, 4.954, 21.888], [3.142, 5.026, 19.712], [8.199, 6.224, 20.3], [4.792, 7.115, 16.485], [4.749, 3.539, 22.372], [8.386, 2.017, 16.398], [1.22, 3.659, 15.87], [6.501, 10.204, 21.898], [1.249, 4.905, 23.844], [8.247, 10.159, 23.859], [8.252, 4.906, 23.844], [3.0, 4.953, 21.888], [8.318, 3.657, 20.196], [10.266, 6.605, 18.739], [3.099, 10.311, 19.769], [8.247, 2.101, 23.9], [7.42, 5.891, 17.967], [8.247, 7.346, 23.903], [4.528, 1.504, 16.758], [6.498, 6.201, 23.474], [8.32, 7.466, 18.775], [4.747, 2.099, 23.902], [1.25, 8.793, 22.385], [1.273, 2.673, 17.584], [8.457, 2.43, 18.198], [3.0, 2.425, 22.087], [10.0, 7.678, 22.093], [8.249, 8.792, 22.383], [9.998, 10.205, 21.903], [6.625, 4.91, 19.615], [6.498, 7.678, 22.092], [2.998, 10.206, 21.9], [9.998, 6.2, 23.474], [9.998, 0.958, 23.484], [2.999, 6.201, 23.474], [2.621, 6.734, 18.76], [9.924, 4.929, 19.777], [1.249, 2.101, 23.899], [9.832, 10.333, 19.707], [6.498, 0.954, 23.481], [3.077, 9.264, 17.992], [1.145, 8.0, 18.064], [6.523, 8.604, 18.372], [2.614, 1.479, 18.868], [9.754, 9.04, 18.199], [6.473, 3.278, 18.299], [4.98, 0.856, 19.623], [9.998, 2.426, 22.089], [4.753, 10.157, 23.856], [1.227, 9.374, 20.083], [4.75, 4.905, 23.845], [4.984, 6.104, 19.468], [1.276, 4.16, 20.205], [10.347, 1.417, 18.702], [4.576, 7.666, 18.224], [10.0, 4.953, 21.887], [6.497, 2.426, 22.088], [8.248, 3.54, 22.37], [3.0, 7.679, 22.092], [4.719, 3.731, 20.248], [4.56, 2.418, 18.415], [2.999, 0.956, 23.482], [7.941, 0.766, 19.297], [1.249, 7.345, 23.903], [2.801, 5.944, 15.038], [3.924, 6.708, 12.337], [6.142, 3.239, 15.154], [3.142, 10.661, 16.452], [9.413, 5.309, 15.456], [9.522, 9.986, 15.408], [0.943, 7.758, 16.258], [1.172, 2.187, 14.668], [9.892, 10.252, 12.152], [8.257, 8.954, 20.321], [0.942, 5.888, 11.625], [6.089, 7.927, 14.02], [1.449, 1.108, 16.287]]}, "run_times": ["melt and quench of 2 cells with the learned potential PET-MAD, 64 runs (157 atoms): 2,923 to 5,324 s each on 4 vCPUs (AMD EPYC, Intel Xeon).", "r²SCAN relaxation, 126 runs (157 atoms): 111 to 1,093 s each on 16 vCPUs (AMD EPYC, Intel Xeon).", "HSE06 single point, 4 runs (157 atoms): 379 to 848 s each on 16 vCPUs (AMD EPYC, Intel Xeon)."]}